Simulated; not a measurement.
{"formula": "CdIn2Se4", "space_group": "I-42m", "property": "lattice thermal conductivity", "of": {"temperature_K": 600}, "method": {"name": "the phonons' Boltzmann equation with three-phonon, four-phonon and isotope scattering, and wave-like tunnelling between branches, on forces from r²SCAN+rVV10", "program": "The DFT code, phono3py 4.13 and FourPhonon 1.3, with our own scripts for the force constants", "known_error": "In our test of r²SCAN near 300 K on 44 crystals that are bonded in three dimensions, it lay typically 13% above single crystals' measured values and 50% above polycrystals', and one in ten was off by a factor of 2."}, "notes": ["The crystal is taken as perfectly ordered, and any mixing of its elements on one kind of site, as in a solid solution, would usually lower the conductivity, and greatly if their masses differ widely.", "The conductivity is a mean over directions, for the perfect lattice as it is at 0 K, whether or not that survives to this temperature.", "The force constants were fitted to the forces in 148 randomly displaced supercells, with Born charges found by perturbation theory with r²SCAN.", "The strongest bonds set the cubic forces' share, which says little of a loosely held atom.", "The carriers' medians are weighted by the heat that each mode carries, and that of the free path needn't be the product of the other two. These medians follow whichever modes still carry the heat, so more scattering can raise them.", "Branches are counted from the lowest at each wavevector.", "The phonons' mesh has 1,690 wavevectors, and a listed mode's share of the heat is that of all its equivalent wavevectors together. The modes nearest Γ also stand for the longer waves that the mesh misses, so their shares, and those of the lowest frequencies, depend on the mesh. The four-phonon rates are sampled at random, so the lifetime and share of a mode that is scattered mostly that way can be far off.", "Tunnelling between branches is in the conductivity, and is left out of the shares of the heat and of the medians.", "Wavevectors q are in the reciprocal axes of the conventional cell.", "The remaining notes are on the crystal's structure and ground state.", "The gap in r²SCAN+rVV10 is typically 20 to 30% too narrow, by our tests."], "structure": {"cell": {"a": 5.789, "c": 11.852}, "sites": [["Cd", "2a", 0, 0, 0], ["In", "4d", 0, 0.5, 0.25], ["Se", "8i", 0.2226, 0.2226, 0.3845]], "relaxed_in": "r²SCAN+rVV10", "starting_structure": "a calculated one from the Materials Project"}, "values": {"conductivity_W_per_m_K": 2.0, "conductivity_by_axis_W_per_m_K": {"a": 2.2, "b": 2.2, "c": 1.5}, "isotopically_pure_conductivity_W_per_m_K": 2.0, "conductivity_in_100_nm_grains_W_per_m_K": 1.5, "conductivity_by_axis_within_one_100_nm_grain_W_per_m_K": {"a": 1.7, "b": 1.7, "c": 1.1}, "frequency_below_which_heat_is_carried_in_100_nm_grains_cm-1": {"50%": 38, "90%": 69}, "percent_of_heat_by_the_lowest_three_branches_in_100_nm_grains": 69, "lattice_thermal_diffusivity_mm2_per_s": 1.4, "isochoric_heat_capacity_MJ_per_m3_K": 1.44, "heat_carriers": {"median_free_path_nm": 22, "median_speed_km_per_s": 1.6, "median_lifetime_ps": 13, "percent_of_heat_capacity_that_carries_half_the_heat": 1.7}, "frequency_below_which_heat_is_carried_cm-1": {"50%": 33, "90%": 66}, "percent_of_heat_by_frequency_cm-1": {"0 to 10": 4, "10 to 20": 19, "20 to 30": 19, "30 to 40": 22, "40 to 50": 12, "50 to 60": 8, "60 to 70": 8, "70 to 80": 3, "over 80": 4}, "percent_of_heat_by_branch": {"1": 27, "2": 27, "3": 22, "4": 5, "5": 6, "6": 5, "7 to 21": 8}, "modes_that_carry_the_most_heat": [{"branch": 3, "at": "q = (1/13, 0, 0)", "equivalent_wavevectors": 4, "frequency_cm-1": 13, "speed_km_per_s": 3.0, "lifetime_ps": 69, "percent_of_heat": 2.6}, {"branch": 1, "at": "q = (1/13, 0, 0)", "equivalent_wavevectors": 4, "frequency_cm-1": 8, "speed_km_per_s": 1.9, "lifetime_ps": 130, "percent_of_heat": 2.1}, {"branch": 3, "at": "q = (1/13, 0, 1/5)", "equivalent_wavevectors": 8, "frequency_cm-1": 22, "speed_km_per_s": 3.0, "lifetime_ps": 26, "percent_of_heat": 2.1}, {"branch": 2, "at": "q = (1/13, 0, 0)", "equivalent_wavevectors": 4, "frequency_cm-1": 10, "speed_km_per_s": 2.1, "lifetime_ps": 100, "percent_of_heat": 2.0}, {"branch": 1, "at": "q = (1/13, 0, 1/5)", "equivalent_wavevectors": 8, "frequency_cm-1": 10, "speed_km_per_s": 1.4, "lifetime_ps": 100, "percent_of_heat": 1.8}, {"branch": 3, "at": "q = (2/13, 1/13, 1/5)", "equivalent_wavevectors": 16, "frequency_cm-1": 39, "speed_km_per_s": 3.0, "lifetime_ps": 14, "percent_of_heat": 1.6}, {"branch": 1, "at": "q = (2/13, 1/13, 0)", "equivalent_wavevectors": 8, "frequency_cm-1": 14, "speed_km_per_s": 2.5, "lifetime_ps": 39, "percent_of_heat": 1.6}, {"branch": 3, "at": "q = (1/13, 1/13, 0)", "equivalent_wavevectors": 4, "frequency_cm-1": 22, "speed_km_per_s": 3.4, "lifetime_ps": 35, "percent_of_heat": 1.6}], "heat_capacity_weighted_anharmonic_linewidth_percent_of_frequency": 2.7, "that_linewidth_without_four_phonon_scattering_percent": 1.6, "cubic_forces_at_classical_thermal_displacements_percent_of_harmonic": 29, "four_phonon_percent_of_heat_carrying_phonons_scattering": 22, "tunnelling_percent_of_conductivity": 6}, "ground_state": {"method": "r²SCAN+rVV10", "program": "dft", "energy_above_hull_meV_per_atom": 0, "magnetic_order": "none"}, "notes_on_the_results": {"notes": ["The conductivity would be 31% higher without four-phonon scattering, and 2% lower in the relaxation-time approximation.", "Our own correction for the longest sound waves, which phono3py's mesh samples poorly, gives 8% of the conductivity.", "The grains' walls are taken to scatter every phonon. The conductivity in grains includes 0.11 W/(m K) of tunnelling, which was calculated again with the walls' scattering added to the modes' widths. The values by axis within one grain include tunnelling.", "Tunnelling isn't calculated again for the mean values without four-phonon scattering and with one isotope of each element, but is held at 0.11 W/(m K).", "By the fitted force constants, the lowest optical mode at Γ is 56 cm⁻¹, moving the atoms mostly perpendicular to c, with 37% of its kinetic energy on Se, 35% on Cd and 28% on In; and the lowest mode of the waves that double the cell, at q = (1/2, 1/2, 0), is 29 cm⁻¹, with 41% of its kinetic energy on Se, 34% on Cd and 25% on In. Under 40 cm⁻¹ the fit can be off by tens of cm⁻¹, and can hide a weak instability. A mode can be low because its atoms are heavy, so these shares needn't show which atom is held most loosely.", "A separate calculation of its harmonic spectrum, by frozen waves, found no imaginary mode at its own wavevectors."]}, "run_times": {"this_property": ["Drawing of randomly displaced supercells: 1 s on 4 vCPUs (AMD EPYC).", "r²SCAN+rVV10 single point, 152 runs: from 12 s (21 atoms, 9 k-points) to 2.6 min (21 atoms, 32 k-points) on 4 vCPUs, summing to 84 min.", "r²SCAN DFPT permittivity and Born charges with their ground state (7 atoms, 147 k-points, further k-points of its own for the field's response): 3.1 min on 4 vCPUs (Intel Xeon Platinum 8259CL).", "phono3py and FourPhonon, phonon Boltzmann transport with three-phonon scattering and randomly sampled four-phonon processes, after a fit of force constants to given forces (7 atoms, 1,690 three-phonon q-points): 5.2 min on 16 vCPUs (AMD EPYC).", "Together these used 7.2 vCPU-hours."]}}